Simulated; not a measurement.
{"formula": "MgFe2O4", "space_group": "Imma", "property": "the electronic and static permittivities, Born charges and optical vibrations at Γ", "method": {"name": "the dielectric response, starting from the crystal as relaxed in r²SCAN+D4", "program": "our DFT code", "run_in": "r²SCAN+D4, with HSE06's ε∞", "as_run": ["Our DFT code calculated the vibrations at Γ and the Born charges in r²SCAN+D4, from the forces and the Berry phases with atoms moved, for the relaxed crystal, in its magnetic order. Perturbation theory here doesn't take that functional with spin, so the electronic permittivity is HSE06's, on the same structure. In our tests HSE06's electronic permittivity was 5% below the measured one in MnO, and 7 to 25% below PBEsol+U's in four oxides."], "by_quantity": ["birefringence: HSE06, on the structure from r²SCAN+D4, of the electrons alone, at long wavelengths; in size", "electronic permittivity: HSE06, on the structure from r²SCAN+D4", "refractive index: HSE06, on the structure from r²SCAN+D4, of the electrons alone, at long wavelengths"], "in_general": "Perturbation theory gives the electronic permittivity and, except in most magnets, the Born charges. Where it can't take the ground state's functional, another stands in. Harmonic vibrations give the ions' part. Against measurements, r²SCAN's electronic permittivity was typically 5% off (HSE06's 2%), at worst 31% high or 66% low, and the top frequency 3%. Across 120 crystals, r²SCAN's static permittivity was typically 4% off below 20, and 21% above. Our DFT code gives the electrons' response and force constants. A repeat uses VASP. Our own scripts take slopes where runs give only forces or Berry phases, impose symmetry and sum rules, find the modes, and apply Gonze and Lee's formulas.", "caveats": ["The real crystal is a cubic spinel that is mostly inverse, with Mg and Fe mixed on the octahedral sites. This is an ordered model of the wholly inverse one, in Imma, whose a and b axes lie at 45° to the cube's."]}, "notes": ["Our DFT code calculated the vibrations at Γ and the Born charges in r²SCAN+D4, from the forces and the Berry phases with atoms moved, for the relaxed crystal, in its magnetic order. Perturbation theory here doesn't take that functional with spin, so the electronic permittivity is HSE06's, on the same structure. In our tests HSE06's electronic permittivity was 5% below the measured one in MnO, and 7 to 25% below PBEsol+U's in four oxides."], "structure": {"cell": {"a": 5.878, "b": 5.911, "c": 8.308}, "sites": [["Mg", "4a", 0, 0, 0], ["Fe", "4c", 0.25, 0.25, 0.25], ["Fe", "4e", 0, 0.25, 0.6204], ["O", "8h", 0, 0.0124, 0.2492], ["O", "8i", 0.2413, 0.25, 0.0125]], "relaxed_in": "r²SCAN+D4", "starting_structure": "a guess, made by putting its elements into the structure of NiFe2O4 from the Materials Project"}, "values": {"electronic_permittivity": "4.69 (in HSE06, on the structure from r²SCAN+D4)", "static_permittivity": 15.9, "refractive_index": "2.166 (in HSE06, on the structure from r²SCAN+D4)", "birefringence": "0.074 (in HSE06, on the structure from r²SCAN+D4)", "lowest_optical_vibration_at_Γ_in_cm⁻¹": "131 (in r²SCAN+D4)", "highest_vibration_at_Γ_without_the_longitudinal_shift_in_cm⁻¹": "685 (in r²SCAN+D4)", "highest_vibration_at_Γ_with_the_longitudinal_shift_in_cm⁻¹": 748}, "notes_on_the_results": {"notes": ["Electronic permittivity ε∞, with the ions held: 4.51 along a, 4.72 along b and 4.84 along c, with a mean of 4.69. Well below the gap and above the vibrations, the mean gives a refractive index of 2.166, and the birefringence is 0.074.", "Born charges in e, as means over directions: Mg +2.17 (principal values +1.75, +2.34 and +2.41), Fe1 +4.03 (principal values +3.49, +3.52 and +5.07), Fe2 +3.09 (principal values +2.70, +3.21 and +3.37), O1 −2.46 (principal values −3.44, −2.40 and −1.55), O2 −2.18 (principal values −3.32, −1.83 and −1.38).", "Static permittivity, with the ions free and the cell held: 21.7 along a, 12.1 along b and 13.9 along c, with a mean of 15.9. Of the 11.2 that the ions add to the mean, 2.98 comes from the vibration at 298 cm⁻¹ (kinetic energy 80% O and 16% Fe), 1.72 from that at 144 cm⁻¹ (75% Fe, 14% Mg and 11% O) and 1.37 from that at 377 cm⁻¹ (53% O and 42% Fe). The polar vibrations' mean frequency, weighted by what each adds and taken over inverse squares, is 258 cm⁻¹.", "Optical vibrations at Γ, without the longitudinal shift, run from 131 to 685 cm⁻¹, and number 39. The lowest one's kinetic energy is 88% Fe, and the highest one's 100% O. With the field that a long polar wave brings, the highest frequency in any direction is 748 cm⁻¹, and that vibration's kinetic energy is 76% O and 18% Fe.", "For comparison, the crystal was relaxed again and calculated wholly in PBEsol, with a U of 3.5 eV on Fe, without dispersion forces. Its volume there is 1.4% larger. That gives a mean electronic permittivity of 6.17 and a static one of 16.1, with the lowest vibration at 135 cm⁻¹."]}, "run_times": {"this_calculation": ["Our DFT code, r²SCAN+D4 finite-difference Γ-point phonons with their ground state (14 atoms, 144 k-points, spin-polarised): 5.8 min on 16 vCPUs (AMD EPYC).", "Our DFT code, r²SCAN+D4 single point with Berry-phase polarisation, 16 runs (14 atoms, 7×7×7 k-mesh, spin-polarised): 46 s to 3.9 min each on 16 vCPUs, summing to 34 min.", "Our DFT code, HSE06 single point (14 atoms, 4×4×4 k-mesh, spin-polarised): 30 s on 16 vCPUs (Intel Xeon).", "Our DFT code, HSE06 DFPT permittivity and Born charges with their ground state (14 atoms, 4×4×4 k-mesh, spin-polarised): 13 min on 32 vCPUs (AMD EPYC).", "Our DFT code, PBEsol+U single point, 2 runs (14 atoms, spin-polarised): 6 s (4×4×4 k-mesh) and 12 s (300 k-points) on 4 vCPUs (AMD EPYC).", "Our DFT code, PBEsol+U relaxation (14 atoms, 4×4×4 k-mesh, spin-polarised, 5 steps): 9 s on 4 vCPUs (AMD EPYC).", "Our DFT code, PBEsol+U single point with band energies (14 atoms, 300 k-points, bands at 93 k-points, spin-polarised): 32 s on 16 vCPUs (Intel Xeon).", "Our DFT code, PBEsol+U single point with band energies (14 atoms, 300 k-points, bands at 4 k-points, spin-polarised): 11 s on 4 vCPUs (AMD EPYC).", "Our DFT code, PBEsol+U DFPT Γ-point phonons, permittivity and Born charges with their ground state (14 atoms, 5×5×5 k-mesh, 6×6×6 k-mesh for the field's response in a reduced basis, spin-polarised): 3.8 min on 16 vCPUs (AMD EPYC).", "Together these used 19 vCPU-hours."]}}